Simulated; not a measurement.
{"formula": "Mg2PN3", "space_group": "Cmc2_1", "property": "Seebeck coefficient against doping and temperature", "of": {"carriers": "electrons"}, "method": {"name": "Boltzmann equation at a constant relaxation time, on r²SCAN's bands with spin–orbit coupling", "program": "The DFT code and BoltzTraP2 26.3.1", "known_error": "In our only tests with gaps over 1 eV in r²SCAN, on three oxides and TiCoSb, whose gaps reach 2.2 eV, it fell short of all 14 measured coefficients, typically by a third."}, "notes": ["BoltzTraP2 interpolated the bands from 279 k-points that symmetry leaves distinct, and misses further points near the edges by about 1 meV.", "Each mass is that of one parabolic band with as many electrons and the same conductivity or Seebeck coefficient.", "The values without an axis are for grains of all orientations side by side.", "While one sign of carrier conducts, the coefficient depends on how the relaxation time changes with energy, and not on its length. The second set of values has scattering in proportion to the density of states, which in doped crystals missed measurements by more, nearly always falling short, and sometimes had the wrong sign.", "Doping only moves the Fermi level in the static crystal's bands, which is crude at 10²¹ per cm³. Phonon drag and polarons are left out, and whether the crystal can be so doped or so heated isn't calculated.", "The remaining notes are on the crystal's structure and ground state.", "The gap in r²SCAN is typically 20 to 30% too narrow, by our tests."], "values": {"net_doping_per_cm3": [1e+18, 1e+19, 1e+20, 1e+21], "seebeck_coefficient_microvolt_per_K": {"300 K": [-375, -187, -60, -47], "600 K": [-478, -285, -140, -89], "900 K": [-572, -378, -217, -122]}, "seebeck_coefficient_with_scattering_by_density_of_states_microvolt_per_K": {"300 K": [-325, -145, -26, -8], "600 K": [-412, -219, -52, -7], "900 K": [-468, -272, -93, -10]}, "seebeck_coefficient_by_axis_microvolt_per_K": {"a": {"300 K": [-375, -187, -60, -52], "600 K": [-480, -287, -145, -98], "900 K": [-580, -387, -228, -132]}, "b": {"300 K": [-376, -188, -61, -48], "600 K": [-480, -287, -143, -92], "900 K": [-577, -383, -222, -125]}, "c": {"300 K": [-374, -186, -58, -36], "600 K": [-473, -280, -130, -70], "900 K": [-557, -362, -197, -100]}}, "conductivity_over_relaxation_time_1e18_per_ohm_m_s": {"300 K": [0.069, 0.69, 6.3, 48], "600 K": [0.066, 0.65, 6.0, 46], "900 K": [0.06, 0.59, 5.6, 44]}, "conductivity_over_relaxation_time_by_axis_1e18_per_ohm_m_s": {"a": {"300 K": [0.071, 0.7, 6.5, 54], "600 K": [0.067, 0.67, 6.3, 53], "900 K": [0.063, 0.62, 5.9, 51]}, "b": {"300 K": [0.074, 0.73, 6.9, 55], "600 K": [0.071, 0.71, 6.6, 53], "900 K": [0.066, 0.65, 6.2, 50]}, "c": {"300 K": [0.063, 0.63, 5.6, 35], "600 K": [0.059, 0.58, 5.2, 32], "900 K": [0.051, 0.51, 4.6, 30]}}, "fermi_level_above_the_conduction_band_bottom_eV": {"300 K": [-0.05, 0.03, 0.18, 0.44], "600 K": [-0.15, -0.02, 0.16, 0.42], "900 K": [-0.29, -0.11, 0.11, 0.4]}, "conductivity_mass_in_electron_masses": {"300 K": [0.41, 0.41, 0.44, 0.59], "600 K": [0.43, 0.43, 0.47, 0.61], "900 K": [0.47, 0.47, 0.51, 0.65]}, "seebeck_mass_in_electron_masses": {"300 K": [0.4, 0.4, 0.44, 1.6], "600 K": [0.44, 0.45, 0.6, 1.6], "900 K": [0.61, 0.63, 0.8, 1.5]}, "highest_power_factor_over_relaxation_time_1e10_W_per_m_K2_s": {"300 K": 11, "600 K": 37, "900 K": 65}, "doping_at_that_power_factor_per_cm3": {"300 K": 1e+21, "600 K": 1e+21, "900 K": 1e+21}, "seebeck_coefficient_at_that_power_factor_microvolt_per_K": {"300 K": -47, "600 K": -89, "900 K": -122}, "with_a_coefficient_of_at_least_100_microvolt_per_K": {"highest_power_factor_over_relaxation_time_1e10_W_per_m_K2_s": {"300 K": 2.6, "600 K": 35}, "doping_at_that_power_factor_per_cm3": {"300 K": 2e+19, "600 K": 7e+20}, "seebeck_coefficient_at_that_power_factor_microvolt_per_K": {"300 K": -131, "600 K": -100}}, "gap_of_these_bands_eV": 4.3}, "structure": {"cell": {"a": 9.724, "b": 5.653, "c": 4.707}, "sites": [["Mg", "8b", 0.1633, 0.1662, 0], ["P", "4a", 0, 0.338, 0.4778], ["N", "4a", 0, 0.3901, 0.1233], ["N", "8b", 0.1405, 0.1969, 0.5496]], "relaxed_in": "r²SCAN", "starting_structure": "a calculated one from the Materials Project"}, "ground_state": {"method": "r²SCAN", "program": "dft", "energy_above_hull_meV_per_atom": 0, "magnetic_order": "none"}, "notes_on_the_results": {"notes": ["The bands have a gap of 4.30 eV, against a gap of 4.30 eV without spin–orbit coupling.", "Within 0.3 eV of their bottom, the conduction bands have minima at Γ (one valley) and at a point near k = (1, 0.31, 0.33) (4 valleys, 0.28 eV higher). Here k is in the reciprocal axes of the conventional cell. Valleys with a barrier of under 15 meV between them count as one.", "The highest power factor is sought among the dopings of 10¹⁷ to 10²¹ per cm³ that give the coefficient the carriers' own sign, and leave the Fermi level within 0.5 eV of the gap. At 300, 600 and 900 K it is still rising at one of those limits. At 300 and 600 K its coefficient is under 100 μV/K in size, so the carriers' own conduction of heat would leave a poor thermoelectric."]}, "run_times": {"this_property": ["r²SCAN+SOC single point with band energies, 3 runs (12 atoms, 72 k-points): from 33 s (bands at 76 k-points) to 69 s (bands at 185 k-points) on 16 vCPUs (Intel Xeon), summing to 2.3 min.", "BoltzTraP2, band interpolation and Boltzmann transport (12 atoms, 12 bands, 279 irreducible k-points): 9 s on 4 vCPUs (AMD EPYC).", "BoltzTraP2, band interpolation and search for valleys (12 atoms, 12 bands, 279 irreducible k-points): 5 s on 4 vCPUs (AMD EPYC).", "Together these used 37 vCPU-minutes."]}}